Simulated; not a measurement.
{"formula": "RbAcPd2H6", "space_group": "C2/c", "property": "orbital make-up of the electronic states", "method": {"name": "r²SCAN, with Löwdin's projections of the states", "program": "our DFT code", "known_error": "In our tests on 61 crystals, our DFT code and VASP agreed within 0.05 eV on a centre and 1 point on a share nine times in ten, but another choice of orbitals often changes a share by 10 to 60% of itself, and typically moves a centre by 0.1 eV, or by 0.3 for an early metal's d and 0.7 for a metal's p."}, "notes": ["Our DFT code projects the states on free atoms' orbitals, made orthogonal by Löwdin's method, and our own script averages over energy, so counts and shares are approximate.", "A shell's centre is the mean energy of the middle 80% of its filled states, over all its element's atoms, and its marks are the means around their 10% and 90% points. Its count includes its share of the bonds, so a formally empty shell has one too.", "Energies are from the valence-band top, and states are counted down to −12 eV, or −17 for Rb 4p and Ac 6d. A shell may have gaps between its marks, so its centre is a mean and needn't be a level. Weight in a distant band can pull a mark far out, and the centre too.", "The shares of the highest filled and the lowest empty state are means over any states that are degenerate with them. Those within 0.3 eV can differ, since a flatter band nearby can outweigh that state.", "The rest of the states lies in shells that aren't named, such as most elements' outer s, or in no orbital, as between the atoms. At the lowest empty state it is so large that the named shells are a poor description. Most metals' empty p shells aren't projected on, so their neighbours' counts and shares take in part of that weight.", "The d shell of Ac is wide enough to take in part of the neighbours' states, so its weight in the filled states can be too high.", "The f shell of Ac is empty in the free atom, so its count is mixed in from other states, and its weight in the filled states depends much on the projection.", "r²SCAN puts the empty f levels of Ac too low, so their share of the lowest empty states can be too high.", "These states are calculated without spin–orbit coupling, which would split Rb 4p.", "The remaining notes are on the crystal's structure and ground state.", "The gap in r²SCAN is typically 20 to 30% too narrow, by our tests."], "structure": {"cell": {"a": 9.607, "b": 9.099, "c": 8.501, "beta": 112.79}, "sites": [["Rb", "4e", 0, 0.0755, 0.25], ["Ac", "4e", 0, 0.5593, 0.25], ["Pd", "8f", 0.1836, 0.3227, 0.0994], ["H", "8f", 0.0082, 0.3393, 0.4501], ["H", "8f", 0.1442, 0.2037, 0.9206], ["H", "8f", 0.2458, 0.4322, 0.276]], "relaxed_in": "r²SCAN", "starting_structure": "a calculated one from the Alexandria database"}, "values": {"filled_shells": {"Rb 4p": {"electrons_per_atom": 6.0, "centre_eV": -11.49, "lower_mark_eV": -11.6, "upper_mark_eV": -11.4}, "Ac 6d": {"electrons_per_atom": 1.8, "centre_eV": -3.09, "lower_mark_eV": -5.9, "upper_mark_eV": -0.2}, "Ac 5f": {"electrons_per_atom": 0.4, "centre_eV": -3.23, "lower_mark_eV": -6.0, "upper_mark_eV": -0.6}, "Pd 4d": {"electrons_per_atom": 9.3, "centre_eV": -2.91, "lower_mark_eV": -5.6, "upper_mark_eV": -1.8}, "H 1s": {"electrons_per_atom": 1.2, "centre_eV": -4.18, "lower_mark_eV": -6.8, "upper_mark_eV": -1.3}}, "shares_within_0.3_eV_of_the_valence_band_top_percent": {"Pd 4d": 41, "H 1s": 33, "Ac 6d": 16, "Ac 5f": 3, "the rest": 7}, "shares_within_0.3_eV_of_the_conduction_band_bottom_percent": {"Ac 6d": 54, "Pd 4d": 8, "H 1s": 7, "Ac 5f": 5, "the rest": 26}, "shares_of_the_highest_filled_state_percent": {"Pd 4d": 42, "H 1s": 36, "Ac 6d": 13, "Ac 5f": 3, "the rest": 6}, "shares_of_the_lowest_empty_state_percent": {"Ac 6d": 25, "Ac 5f": 11, "H 1s": 6, "Pd 4d": 1, "the rest": 57}}, "ground_state": {"method": "r²SCAN", "program": "our DFT code", "energy_above_hull_meV_per_atom": 61, "magnetic_order": "none"}, "notes_on_the_results": {"notes": ["The highest energy at which Rb 4p holds most of the states is −11.42 eV, and the next band begins 3.90 eV above that."]}, "run_times": {"this_property": ["Our DFT code, r²SCAN single point with density of states (20 atoms, 4×4×4 k-mesh, 567-point k-mesh for the density of states): 89 s on 16 vCPUs (Intel Xeon)."]}}